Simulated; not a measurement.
{"what": "The passage of one Si atom through graphene with a divacancy rebuilt as three pentagons and three heptagons.", "series": ["Non-metal atoms through graphene with a divacancy rebuilt as three pentagons and three heptagons (the atom changes)", "Si atoms through openings in graphene (the opening changes)"], "method": "Plane-wave PAW DFT in VASP 6.6.1, with Gaussian smearing of 0.05 eV, and a correction of the energy for the cell's dipole. Structures, and every value that names no other method, are from r²SCAN+rVV10 on a shifted 2×2 k-mesh, at its own lattice constant. Structures, paths and vibrations are on quicker settings (450 eV, coarser grids and softer datasets), and the values under energies are single points at 500 eV. At each minimum and top the next lower total moment was tried too. So was the next higher, if the free guest and the empty sheet have that much, if moments were opposed, or if the gap for turning a spin was under 1.2 eV. Where a low-lying state had two or more unpaired electrons on separate atoms, one start with those opposed was tried as well. The values of HSE06+D3(BJ), rev-vdW-DF2, RPBE+D3(0) are single points at those structures, from r²SCAN+rVV10's lowest spin state and any of another total within 0.4 eV, and not their own minima or saddles. D3 is added by the library dftd3, with no three-body term. Each value under energies includes the change that r²SCAN+rVV10 gave on a shifted 4×4 k-mesh. The periodic cell is neutral, with one guest, and the sheet free-standing, with no substrate or field. Spin is collinear, with no spin–orbit coupling. Energies are static, with no zero-point or thermal terms, except where they say so.", "search": "The learned potential PET-MAD-S 1.6 proposed the structures: it dropped the atom on up to ten spots of each face (or of one, where they're alike) and put it at 16 random places in the sheet, all within 2.3 Å of the defect's middle, and relaxed 3 ways through, of which 1 had its minima relaxed in DFT. The minima and tops given here were then relaxed in r²SCAN+rVV10, with every atom free and the cell fixed, by our own optimiser. A hop's images were roughly relaxed across it, each with a spring to its proposed place, and its saddle was then converged with no spring. A saddle's order was tested only in the guest's own vibrations. The atom was also dropped into the widest channel in r²SCAN+rVV10 itself, and straight over the potential's best landing if that lay within the sheet and no other drop had reached it. The path is the lowest over all those hops, which may be joined through copies by symmetry. Hops that looked far lower than the highest weren't climbed. No path was tried on which the atom stays behind in place of one of the sheet's, or carries one away, so a lower route may exist.", "lab_check": "This kind missed its only measured barrier: r²SCAN+rVV10 gives 4.2 eV for H through flat graphene, four times the 1.0 eV that one lab infers for it (Sun et al., arXiv:1912.09220), perhaps of another process. H's binding to graphene is within 3% of a value inferred from its lifetime on graphite, and Si's bond in graphene's vacancy within 4% of its imaged length. Six of seven observed sites or moments are right. The exception is H on h-BN, which is seen on B in a thin film, and here rests unbonded. Nothing is checked for the chalcogenides, or for a barrier at a defect.", "known_errors": "The search can miss a lower path or minimum. Two random cases that were searched again, harder and from another seed, gave the same within 1 meV, which is too few to say how often. The cell's size is still untested for atoms. The other functionals are at the main one's lattice constant, so part of their spread is strain. In graphene and h-BN, RPBE gains about 0.8 eV for each Å by which the sheet's bonds lengthen in all, which can be most of a low barrier, and rev-vdW-DF2 a third of that. ", "definitions": "A minimum counts if the guest has pulled none of the sheet's atoms from its place and lies within 3.1 Å of the defect's axis, or else only where no other was found. A landing is the lowest such one that an atom dropped from that side relaxed into, which can lie within the sheet, or any lower one on the paths at over 0.5 Å from the middle on that side, if the way from there has the same top. A barrier is the path's top over that landing, so it leaves out the energy to get away again afterwards. The binding energy is the free atom's and the empty sheet's, less that of the deepest minimum that counts, which needn't lie on the path. A height is over the sheet's middle plane, as that lies about the atom. ", "empty_sheet": {"cell": "C70", "lattice_constant_A": 2.456, "faces_are_alike": true, "widest_straight_channel_radius_to_the_nuclei_A": 1.59, "buckling_A": 0.0, "cell_moment_muB": 0, "about": "It was relaxed from the lowest form that an earlier search, in our DFT code, had found from starts near the plain cut. One whose atoms have hopped to other sites could be lower."}, "free_atom_moment_muB": {"r²SCAN+rVV10": 2.0, "HSE06+D3(BJ)": 2.0, "rev-vdW-DF2": 2.0, "RPBE+D3(0)": 2.0}, "energies": {"barrier_from_above_eV": {"r²SCAN+rVV10": 3.16, "HSE06+D3(BJ)": 3.54, "rev-vdW-DF2": 3.15, "RPBE+D3(0)": 3.13}, "binding_energy_eV": {"r²SCAN+rVV10": 3.19, "HSE06+D3(BJ)": 3.4, "rev-vdW-DF2": 3.14, "RPBE+D3(0)": 2.74}, "top_over_the_free_atom_eV": {"r²SCAN+rVV10": -0.03, "HSE06+D3(BJ)": 0.14, "rev-vdW-DF2": 0.01, "RPBE+D3(0)": 0.39}, "deepest_minimum_over_an_adatom_on_the_perfect_sheet_eV": {"r²SCAN+rVV10": -2.62, "HSE06+D3(BJ)": -2.86, "rev-vdW-DF2": -2.46, "RPBE+D3(0)": -2.31}, "top_over_an_adatom_on_the_perfect_sheet_eV": {"r²SCAN+rVV10": 0.54, "HSE06+D3(BJ)": 0.68, "rev-vdW-DF2": 0.69, "RPBE+D3(0)": 0.82}}, "agreement": {"barrier_from_above": "The 4 functionals span 0.41 eV (13% of r²SCAN+rVV10's value), and agree on the sign.", "binding_energy": "The 4 functionals span 0.66 eV (21% of r²SCAN+rVV10's value), and agree on the sign.", "top_over_the_free_atom": "The 4 functionals span 0.42 eV (1400% of r²SCAN+rVV10's value), and differ in sign."}, "the_guest's_vibrations_per_cm": {"about": "Harmonic, and negative where imaginary. The sheet is held still, so the top's lowest, which is taken as the one along the path, can be real. Those under about 100, or 200 for H, are within the noise.", "at_the_landing_from_above": [179, 179, 425], "at_the_top": [191, 349, 446]}, "what_zero_point_energy_would_add_to_the_barrier_eV": 0.0, "rates": {"about": "Passages a second of an atom at the upper landing, by harmonic transition-state theory with no tunnelling: the prefactor times exp(−barrier/kT). The prefactor has only the guest's own vibrations and zero-point energy, with the sheet held still and soft or imaginary modes taken as at least 50 cm⁻¹, so it's rough, by a factor of ten or more. It leaves out getting away on the far side, and the atom's leaving, pairing or etching the sheet by easier ways.", "at_25_C": {"log10_of_the_prefactor_per_s": 12.4, "log10_of_the_rate_per_s": {"r²SCAN+rVV10": -41.0, "HSE06+D3(BJ)": -47.5, "rev-vdW-DF2": -40.9, "RPBE+D3(0)": -40.5}, "spread_in_decades": 6.9}, "at_400_C": {"log10_of_the_prefactor_per_s": 12.4, "log10_of_the_rate_per_s": {"r²SCAN+rVV10": -11.2, "HSE06+D3(BJ)": -14.1, "rev-vdW-DF2": -11.2, "RPBE+D3(0)": -11.0}, "spread_in_decades": 3.1}}, "landing_from_above": {"height_A": 1.74, "nearest_neighbours_A": {"C": [1.96, 2.16, 2.16, 2.17]}, "moment_in_the_guest's_paw_sphere_muB": 0.0, "guest_bader_charge_e": 1.16, "largest_move_of_a_sheet_atom_A": 0.33, "cell_moment_muB": 0}, "top_of_the_path": {"height_A": 1.06, "nearest_neighbours_A": {"C": [1.86, 1.87, 2.0, 2.05]}, "moment_in_the_guest's_paw_sphere_muB": 0.0, "guest_bader_charge_e": 2.0, "largest_move_of_a_sheet_atom_A": 0.83, "sheet_bonds_opened": ["C–C from 1.52 to 2.47 Å", "C–C from 1.52 to 2.29 Å"], "cell_moment_muB": 0, "energy_of_deforming_the_sheet_alone_eV": 7.15}, "path": {"about": "From above to below, in r²SCAN+rVV10 on the quicker settings and the coarser mesh. Energies count from the landing from above, and the images' include the smearing's entropy. Images are only roughly relaxed, on springs, and can lie a few per cent over a saddle. Of two humps in a hop that mirror each other only one was climbed.", "steps": [{"minimum_eV": 0.0, "height_A": 1.74, "nearest_neighbours_A": {"C": [1.96, 2.16, 2.16, 2.17]}}, {"hop": "climbed", "top_eV": 3.18, "images_height_A": [1.74, 1.75, 1.75, 1.73, 1.59, 1.19, 1.06, 0.52], "images_eV": [0.0, 0.2, 0.58, 0.93, 1.41, 2.63, 3.18, 2.62], "images_cell_moment_muB": [0.0, 0.0, 0.0, 0.0, 0.0, 0.0, 0.0, 1.0]}, {"minimum_eV": 2.62, "height_A": 0.52, "nearest_neighbours_A": {"C": [1.84, 1.85, 1.86, 1.88]}}, {"hop": "climbed", "top_eV": 2.86, "images_height_A": [0.52, 0.46, 0.33, 0.06, -0.17, -0.52], "images_eV": [2.62, 2.67, 2.77, 2.86, 2.83, 2.62], "images_cell_moment_muB": [1.0, 1.0, 1.0, 1.0, 1.0, 1.0]}, {"minimum_eV": 2.62, "height_A": -0.52, "nearest_neighbours_A": {"C": [1.84, 1.85, 1.86, 1.88]}}, {"hop": "a copy of another by symmetry", "top_eV": 3.18, "images_height_A": [-0.52, -1.06, -1.19, -1.59, -1.73, -1.75, -1.75, -1.74], "images_eV": [2.62, 3.18, 2.63, 1.41, 0.93, 0.58, 0.2, 0.0], "images_cell_moment_muB": [1.0, 0.0, 0.0, 0.0, 0.0, 0.0, 0.0, 0.0]}, {"minimum_eV": 0.0, "height_A": -1.74, "nearest_neighbours_A": {"C": [1.96, 2.16, 2.16, 2.17]}}], "crosses_this_far_from_the_axis_A": 1.5}, "structures": {"about": "Cartesian positions in Å, from r²SCAN+rVV10, of the guest and then of 24 of the sheet's atoms about its way.", "cell": [[14.737, 0.0, 0.0], [-7.368, 12.762, 0.0], [0.0, 0.0, 14.0]], "empty": ["C -1.27 3.60 0.00", "C -0.17 2.70 0.00", "C 2.36 -2.65 0.00", "C 3.62 -3.43 0.00", "C 2.42 -1.20 0.00", "C 2.42 1.20 0.00", "C 3.75 0.70 0.00", "C 1.12 3.37 0.00", "C 2.36 2.65 0.00", "C 3.75 -0.70 0.00", "C -3.48 0.72 0.00", "C -2.48 -2.90 0.00", "C -1.27 -3.60 0.00", "C -3.48 -0.72 0.00", "C -2.25 -1.50 0.00", "C -2.25 1.50 0.00", "C -2.48 2.90 0.00", "C 1.16 -4.85 0.00", "C -0.17 -2.70 0.00", "C 1.12 -3.37 0.00", "C 0.00 0.00 0.00", "C 1.49 0.00 0.00", "C -0.74 1.29 0.00", "C -0.74 -1.29 0.00"], "landing_from_above": ["Si 0.00 0.00 1.63", "C -1.26 3.59 0.01", "C -0.15 2.73 0.01", "C 2.37 -2.67 0.00", "C 3.62 -3.44 0.00", "C 2.44 -1.23 0.01", "C 2.44 1.23 0.01", "C 3.74 0.70 0.01", "C 1.12 3.39 0.00", "C 2.37 2.67 0.00", "C 3.74 -0.70 0.01", "C -3.50 0.72 0.00", "C -2.48 -2.89 0.01", "C -1.26 -3.59 0.01", "C -3.50 -0.72 0.00", "C -2.29 -1.50 0.01", "C -2.29 1.50 0.01", "C -2.48 2.89 0.01", "C 1.17 -4.86 0.00", "C -0.15 -2.73 0.01", "C 1.12 -3.39 0.00", "C 0.00 0.00 -0.33", "C 1.47 0.00 0.04", "C -0.73 1.27 0.04", "C -0.73 -1.27 0.04"], "top_of_the_path": ["Si 0.86 -1.25 1.39", "C -1.31 3.67 -0.56", "C -0.22 2.82 -0.35", "C 2.53 -2.94 0.17", "C 3.74 -3.58 -0.08", "C 2.52 -1.62 0.62", "C 2.32 1.26 0.38", "C 3.64 0.62 0.44", "C 1.09 3.42 -0.14", "C 2.33 2.69 0.11", "C 3.69 -0.81 0.48", "C -3.51 0.76 -0.14", "C -2.37 -2.84 0.34", "C -1.15 -3.58 0.37", "C -3.49 -0.67 0.11", "C -2.25 -1.40 0.32", "C -2.35 1.60 -0.36", "C -2.54 2.97 -0.55", "C 1.23 -5.01 -0.06", "C 0.10 -2.89 0.42", "C 1.28 -3.61 0.12", "C -0.23 0.40 0.18", "C 1.15 0.42 0.62", "C -0.89 1.50 -0.27", "C -0.91 -0.85 0.55"]}, "run_times": ["r²SCAN+rVV10 relaxations of the perfect sheet's unit in VASP, at eight lattice constants (2 atoms): 292 s on 8 vCPUs (AMD EPYC).", "r²SCAN+rVV10 relaxation in VASP, with any trials of other spin states, 8 runs (70 to 71 atoms): 1,532 to 11,200 s each on 16 vCPUs (AMD EPYC, Intel Xeon).", "a search for resting places and paths, by the learned potential PET-MAD-S 1.6 (71 atoms): 854 s on 8 vCPUs (AMD EPYC).", "r²SCAN+rVV10 relaxation of one image across its path, in VASP, 10 runs (71 atoms): 1,015 to 4,575 s each on 16 vCPUs (AMD EPYC, Intel Xeon).", "r²SCAN+rVV10 search for a saddle in VASP, with the guest's vibrations and any trials of other spin states there, 2 runs (71 atoms): 9,657 to 11,461 s each on 16 vCPUs (AMD EPYC).", "single points in VASP, with any trials of other spin states, by r²SCAN+rVV10, rev-vdW-DF2, RPBE+D3(0), 3 runs (70 to 71 atoms): 3,052 to 5,606 s each on 16 vCPUs (AMD EPYC).", "single points in VASP, with any trials of other spin states, by r²SCAN+rVV10, HSE06+D3(BJ), 3 runs (70 to 71 atoms): 1,538 to 5,901 s each on 32 vCPUs (AMD EPYC, Intel Xeon).", "single points in VASP, with any trials of other spin states, by r²SCAN+rVV10 (70 atoms): 3,528 s on 16 vCPUs (AMD EPYC).", "the guest's vibrations by finite differences, in r²SCAN+rVV10, in VASP (71 atoms): 761 s on 16 vCPUs (AMD EPYC).", "single points in VASP, with any trials of other spin states, by r²SCAN+rVV10, rev-vdW-DF2, RPBE+D3(0) (1 atoms): 624 s on 8 vCPUs (AMD EPYC).", "single points in VASP, with any trials of other spin states, by r²SCAN+rVV10, HSE06+D3(BJ) (1 atoms): 360 s on 8 vCPUs (AMD EPYC).", "single points in VASP, with any trials of other spin states, by r²SCAN+rVV10 (1 atoms): 328 s on 8 vCPUs (AMD EPYC)."]}